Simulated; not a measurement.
{"formula": "MoCrRuPt", "space_group": "Pmmm", "property": "magnetic moments under pressure", "method": {"name": "r²SCAN, from cells of slightly less and more volume with the shape and atoms relaxed, at 0 K", "program": "dft", "known_error": "In our tests of r²SCAN on three strongly magnetic metals, the net moment's fall with pressure was within 12% of the measured one in two of them, but three times too small in YFe₂, and in 29 crystals whose d ln m/d ln V was 1 or more, another meta-GGA found no magnetic order in half, and typically differed by a factor of two in the rest."}, "notes": ["The values leave out spin–orbit coupling.", "The remaining notes are on the crystal's structure and ground state.", "r²SCAN puts the magnetic metals Cr, Fe and Co too low in energy beside many of their compounds, so one that has been made can seem unstable, most of all where that element is among its competing phases.", "r²SCAN can give a metal moments that are too large, or that the real one lacks, and can choose the wrong order."], "values": {"log_moment_slope_with_log_volume": 2.54, "hydrostatic_bulk_modulus_GPa": 238}, "structure": {"cell": {"a": 3.766, "b": 3.81, "c": 3.975}, "sites": [["Mo", "1a", 0, 0, 0], ["Cr", "1d", 0.5, 0, 0.5], ["Ru", "1f", 0.5, 0.5, 0], ["Pt", "1g", 0, 0.5, 0.5]], "relaxed_in": "r²SCAN", "starting_structure": "a calculated one from the Alexandria database"}, "ground_state": {"method": "r²SCAN", "program": "dft", "energy_above_hull_meV_per_atom": 130, "magnetic_order": "ferrimagnetic"}, "notes_on_the_results": {"notes": ["With 2% less and more volume (steps of 0.02 in ln V), and the shape and atoms relaxed, in the same magnetic order, the pressure changes by +4.99 and −4.51 GPa, which is a bulk modulus of 238 GPa. Each 1% of volume changes a by 0.31%, b by 0.26% and c by 0.43%.", "The integral of the spin density's size, which is 0.94 μB per atom, changes by −5.21% when squeezed and by +4.97% when stretched, so d ln m/d ln V is 2.54. The net moment changes by −0.059 and +0.056 μB per formula unit."]}, "run_times": {"this_property": ["r²SCAN relaxation in a fixed cell, 6 runs (4 atoms, 3,718 k-points, spin-polarised, 1 step): 17 to 30 s each on 16 vCPUs (Intel Xeon), summing to 2.3 min."]}}